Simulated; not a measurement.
{"formula": "RbCdAuS2", "space_group": "Pcca", "property": "lattice thermal conductivity", "of": {"temperature_K": 300}, "method": {"name": "the phonons' Boltzmann equation with three-phonon, four-phonon and isotope scattering, and wave-like tunnelling between branches, on forces from r²SCAN+rVV10", "program": "The DFT code, phono3py 4.13 and FourPhonon 1.3, with our own scripts for the force constants", "known_error": "In our test of r²SCAN near 300 K on 7 crystals with such strongly damped phonons, it was typically a factor of 1.4 from the measured value, and mostly too low."}, "notes": ["The conductivity is a mean over directions, for the perfect lattice as it is at 0 K, whether or not that survives to this temperature.", "The force constants were fitted to the forces in 70 randomly displaced supercells, with Born charges found by perturbation theory with r²SCAN.", "The strongest bonds set the cubic forces' share, which says little of a loosely held atom.", "The carriers' medians are weighted by the heat that each mode carries, and that of the free path needn't be the product of the other two. These medians follow whichever modes still carry the heat, so more scattering can raise them.", "Branches are counted from the lowest at each wavevector.", "The phonons' mesh has 405 wavevectors, and a listed mode's share of the heat is that of all its equivalent wavevectors together. The modes nearest Γ also stand for the longer waves that the mesh misses, so their shares, and those of the lowest frequencies, depend on the mesh. The four-phonon rates are sampled at random, so the lifetime and share of a mode that is scattered mostly that way can be far off.", "Tunnelling between branches is in the conductivity, and is left out of the shares of the heat and of the medians.", "Wavevectors q are in the reciprocal axes of the conventional cell.", "The values leave out spin–orbit coupling.", "The remaining notes are on the crystal's structure and ground state.", "The gap in r²SCAN+rVV10 is typically 20 to 30% too narrow, by our tests."], "caution": "Some of these results are doubtful; see the notes after them.", "values": {"conductivity_W_per_m_K": 0.6, "conductivity_by_axis_W_per_m_K": {"a": 0.54, "b": 0.67, "c": 0.59}, "isotopically_pure_conductivity_W_per_m_K": 0.61, "conductivity_in_100_nm_grains_W_per_m_K": 0.53, "conductivity_by_axis_within_one_100_nm_grain_W_per_m_K": {"a": 0.47, "b": 0.6, "c": 0.51}, "frequency_below_which_heat_is_carried_in_100_nm_grains_cm-1": {"50%": 29, "90%": 103}, "percent_of_heat_by_the_lowest_three_branches_in_100_nm_grains": 46, "lattice_thermal_diffusivity_mm2_per_s": 0.41, "isochoric_heat_capacity_MJ_per_m3_K": 1.47, "heat_carriers": {"median_free_path_nm": 6.8, "median_speed_km_per_s": 1.2, "median_lifetime_ps": 5.8, "percent_of_heat_capacity_that_carries_half_the_heat": 1.5}, "frequency_below_which_heat_is_carried_cm-1": {"50%": 25, "90%": 97}, "percent_of_heat_by_frequency_cm-1": {"0 to 25": 50, "25 to 50": 29, "50 to 75": 7, "75 to 100": 4, "100 to 125": 3, "125 to 150": 0, "150 to 175": 0, "175 to 200": 1, "200 to 225": 4, "over 225": 2}, "percent_of_heat_by_branch": {"1": 22, "2": 13, "3": 18, "4": 5, "5": 6, "6": 3, "7 to 60": 33}, "modes_that_carry_the_most_heat": [{"branch": 3, "at": "q = (1/5, 0, 0)", "equivalent_wavevectors": 2, "frequency_cm-1": 13, "speed_km_per_s": 2.6, "lifetime_ps": 42, "percent_of_heat": 3.5}, {"branch": 3, "at": "q = (0, 0, 1/9)", "equivalent_wavevectors": 2, "frequency_cm-1": 12, "speed_km_per_s": 2.2, "lifetime_ps": 40, "percent_of_heat": 2.9}, {"branch": 1, "at": "q = (0, 0, 1/9)", "equivalent_wavevectors": 2, "frequency_cm-1": 6, "speed_km_per_s": 1.2, "lifetime_ps": 140, "percent_of_heat": 2.9}, {"branch": 1, "at": "q = (1/5, 0, 1/9)", "equivalent_wavevectors": 4, "frequency_cm-1": 9, "speed_km_per_s": 1.3, "lifetime_ps": 48, "percent_of_heat": 2.0}, {"branch": 1, "at": "q = (0, 1/9, 0)", "equivalent_wavevectors": 2, "frequency_cm-1": 8, "speed_km_per_s": 1.2, "lifetime_ps": 69, "percent_of_heat": 2.0}, {"branch": 3, "at": "q = (1/5, 0, 1/9)", "equivalent_wavevectors": 4, "frequency_cm-1": 17, "speed_km_per_s": 2.2, "lifetime_ps": 16, "percent_of_heat": 2.0}, {"branch": 3, "at": "q = (0, 1/9, 0)", "equivalent_wavevectors": 2, "frequency_cm-1": 17, "speed_km_per_s": 2.4, "lifetime_ps": 17, "percent_of_heat": 1.8}, {"branch": 1, "at": "q = (1/5, 1/9, 0)", "equivalent_wavevectors": 4, "frequency_cm-1": 10, "speed_km_per_s": 1.3, "lifetime_ps": 34, "percent_of_heat": 1.7}], "heat_capacity_weighted_anharmonic_linewidth_percent_of_frequency": 4.7, "cubic_forces_at_classical_thermal_displacements_percent_of_harmonic": 25, "four_phonon_percent_of_heat_carrying_phonons_scattering": 22, "tunnelling_percent_of_conductivity": 23}, "structure": {"cell": {"a": 13.787, "b": 5.622, "c": 6.868}, "sites": [["Rb", "4c", 0, 0.2866, 0.25], ["Cd", "4d", 0.25, 0, 0.0903], ["Au", "4e", 0.25, 0.5, 0.3461], ["S", "8f", 0.1343, 0.2019, 0.8418]], "relaxed_in": "r²SCAN+rVV10", "starting_structure": "a measured one from the Crystallography Open Database"}, "ground_state": {"method": "r²SCAN+rVV10", "program": "dft", "energy_above_hull_meV_per_atom": 3, "magnetic_order": "none"}, "notes_on_the_results": {"notes": ["The conductivity would be 27% higher without four-phonon scattering, and unchanged in the relaxation-time approximation.", "Our own correction for the longest sound waves, which phono3py's mesh samples poorly, gives 9% of the conductivity.", "The grains' walls are taken to scatter every phonon. The conductivity in grains includes 0.14 W/(m K) of tunnelling, which was calculated again with the walls' scattering added to the modes' widths. The values by axis within one grain include tunnelling.", "Tunnelling isn't calculated again for the mean values without four-phonon scattering and with one isotope of each element, but is held at 0.14 W/(m K).", "By the fitted force constants, the lowest optical mode at Γ is 23 cm⁻¹, moving the atoms mostly along c, with 64% of its kinetic energy on Au, 23% on Cd and 12% on S; and the lowest mode of the waves that double the cell, at q = (0, 0, 1/2), is 15 cm⁻¹, with 38% of its kinetic energy on Au, 30% on Rb, 17% on Cd and 15% on S. Under 40 cm⁻¹ the fit can be off by tens of cm⁻¹, and can hide a weak instability. A mode can be low because its atoms are heavy, so these shares needn't show which atom is held most loosely.", "At 300 K its phonons are strongly damped. Heat then also shifts their frequencies, which is left out, and can change the value by a third or more.", "A separate calculation of its harmonic spectrum, by frozen waves, found no imaginary mode at its own wavevectors."]}, "run_times": {"this_property": ["Drawing of randomly displaced supercells: 2 s on 4 vCPUs (AMD EPYC).", "r²SCAN+rVV10 single point, 74 runs: from 14 s (100 atoms, 2 k-points) to 67 s (100 atoms, 8 k-points) on 16 vCPUs, summing to 37 min.", "r²SCAN DFPT permittivity and Born charges with their ground state (20 atoms, 36 k-points, further k-points of its own for the field's response): 49 s on 16 vCPUs (AMD EPYC).", "phono3py and FourPhonon, phonon Boltzmann transport with three-phonon scattering and randomly sampled four-phonon processes, after a fit of force constants to given forces (20 atoms, 405 three-phonon q-points): 4.0 min on 16 vCPUs (AMD EPYC).", "Together these used 11 vCPU-hours."]}}